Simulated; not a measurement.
{"material": "Si₀.₅Ge₀.₅/Si₀.₉₃₇₅Sn₀.₀₆₂₅ on Si₀.₇₅Ge₀.₂₅(001)", "family": "junctions of silicon, germanium and tin", "design": {"substrate": "Si0.75Ge0.25", "face": "001", "first": "Si0.5Ge0.5", "second": "Si0.9375Sn0.0625"}, "junction": "Si₀.₅Ge₀.₅/Si₀.₉₃₇₅Sn₀.₀₆₂₅ on Si₀.₇₅Ge₀.₂₅(001)", "substrate": "Si0.75Ge0.25", "face": "001", "method": "VASP. Each layer is strained to the substrate's lattice and relaxed in r²SCAN+rVV10. Its band edges are HSE06's, plus the shift that spin–orbit coupling gives the valence edge in r²SCAN. A superlattice of the two, relaxed in r²SCAN, lines them up. An alloy's conduction edge is the centre of its lowest unfolded valley. Its valence edge comes from the centre of its cell's three top levels, split again by the standard three-band formula, with its parents' calculated splitting under this strain and the cell's own strength of spin–orbit coupling.", "check_against_measurements": {"summary": "Against 19 measured junctions on (001), the barrier for holes missed by 0.10 eV on average, which passed narrowly. Most were measured by only one laboratory each, 17 have pure silicon as one side, and only three differ in tin, by up to 10%. The four barriers for electrons all join silicon to alloys with at most 35% germanium, so those in germanium-rich or tin alloys are unchecked, as are junctions of germanium with its tin alloys, the (110) face and the gaps.", "properties": {"barrier for holes": {"bar": "met", "least_change_taken_as_resolved": "0.2 eV"}, "barrier for electrons": {"bar": "missed, with only four measured junctions against the six needed, though those were 0.05 eV off on average", "least_change_taken_as_resolved": "0.2 eV"}}}, "limits": "The atoms are at rest and the interfaces abrupt. Each layer is taken as coherent and uniform, whether or not it could be grown so. This method's gaps are mostly too small, by up to about 0.3 eV in cubic III–V compounds, 0.5 in cubic II–VI ones and 0.9 in ZnO, so it can close a narrow gap that is really open. Against the centre of the top levels in cells of 256 atoms, in r²SCAN without spin–orbit coupling, an alloy's valence edge was mostly within 0.04 eV, but up to 0.12 too low in alloys of very unlike anions, whose highest, partly localised level lay up to 0.18 above it. The small cell also mixes the valleys, so the conduction edge can lie 0.3 eV above the cell's lowest level, and is then uncertain by about 0.1.", "definition": "A barrier is the step in energy that a carrier meets in passing from the first layer into the second, as the mean of the superlattice's two interfaces. For electrons it is the second layer's conduction edge less the first's, and for holes the first layer's valence edge less the second's.", "barriers_eV": {"HSE06": {"electrons": -0.202, "holes": 0.251}, "HSE06 with spin–orbit coupling": {"electrons": -0.202, "holes": 0.267}}, "alignment_as_calculated": "of type II, with electrons in the second layer and holes in the first, whose edges lie 0.70 eV apart", "first_layer": {"material": "Si0.5Ge0.5", "cell": "one special quasirandom structure of 32 atoms", "unstrained_a_by_Vegards_law_A": 5.541, "mean_strain_in_plane_percent": -0.99, "strain_along_growth_axis_percent": 0.48, "mean_tensile_stress_in_plane_GPa": -1.4, "mean_bond_lengths_A": {"Ge–Ge": 2.429, "Si–Ge": 2.387, "Si–Si": 2.349}, "band_gap_eV": {"HSE06": 0.961, "HSE06 with spin–orbit coupling": 0.902}, "HSE06_valleys_above_conduction_edge_eV": {"Δ": [0.0, 0.0, 0.11], "X": [0.15, 0.15, 0.23], "L": [0.51, 0.51, 0.51, 0.51], "Γ": [1.64]}, "splitting_of_top_two_valence_bands_from_its_parents_under_this_strain_eV": 0.067, "small_cells_own_highest_level_above_the_valence_edge_eV": 0.002, "structure_before_relaxing": {"cell_A": [[7.758, 0.0, 0.0], [0.0, 7.758, 0.0], [0.0, 0.0, 11.186]], "symbols": ["Ge", "Si", "Ge", "Ge", "Ge", "Ge", "Si", "Ge", "Si", "Si", "Si", "Ge", "Si", "Ge", "Ge", "Ge", "Ge", "Si", "Si", "Si", "Ge", "Ge", "Ge", "Si", "Si", "Si", "Ge", "Si", "Si", "Ge", "Si", "Si"], "positions_A": [[0.0, 0.0, 0.699], [1.94, 0.0, 2.097], [1.94, 1.94, 3.496], [0.0, 1.94, 4.894], [0.0, 0.0, 6.292], [1.94, 0.0, 7.691], [1.94, 1.94, 9.089], [0.0, 1.94, 10.487], [0.0, 3.879, 0.699], [1.94, 3.879, 2.097], [1.94, 5.819, 3.496], [0.0, 5.819, 4.894], [0.0, 3.879, 6.292], [1.94, 3.879, 7.691], [1.94, 5.819, 9.089], [0.0, 5.819, 10.487], [3.879, 0.0, 0.699], [5.819, 0.0, 2.097], [5.819, 1.94, 3.496], [3.879, 1.94, 4.894], [3.879, 0.0, 6.292], [5.819, 0.0, 7.691], [5.819, 1.94, 9.089], [3.879, 1.94, 10.487], [3.879, 3.879, 0.699], [5.819, 3.879, 2.097], [5.819, 5.819, 3.496], [3.879, 5.819, 4.894], [3.879, 3.879, 6.292], [5.819, 3.879, 7.691], [5.819, 5.819, 9.089], [3.879, 5.819, 10.487]]}, "structure_after_relaxing": {"cell_A": [[7.758, 0.0, 0.0], [0.0, 7.758, 0.0], [0.0, 0.0, 11.135]], "symbols": ["Ge", "Si", "Ge", "Ge", "Ge", "Ge", "Si", "Ge", "Si", "Si", "Si", "Ge", "Si", "Ge", "Ge", "Ge", "Ge", "Si", "Si", "Si", "Ge", "Ge", "Ge", "Si", "Si", "Si", "Ge", "Si", "Si", "Ge", "Si", "Si"], "positions_A": [[0.0, 0.0, 0.753], [1.957, -0.028, 2.114], [1.97, 1.954, 3.453], [-0.03, 1.97, 4.85], [0.0, -0.0, 6.267], [1.957, 0.031, 7.685], [1.97, 1.958, 9.073], [0.031, 1.97, 10.462], [0.0, 3.879, 0.748], [1.954, 3.907, 2.062], [1.97, 5.803, 3.454], [0.03, 5.788, 4.85], [-0.0, 3.879, 6.264], [1.954, 3.849, 7.626], [1.969, 5.802, 9.074], [-0.031, 5.788, 10.462], [3.879, 0.0, 0.694], [5.802, 0.028, 2.114], [5.788, 1.955, 3.454], [3.906, 1.969, 4.85], [3.879, -0.0, 6.208], [5.801, -0.031, 7.685], [5.789, 1.956, 9.074], [3.851, 1.969, 10.46], [3.879, 3.879, 0.695], [5.804, 3.852, 2.062], [5.789, 5.804, 3.453], [3.852, 5.789, 4.85], [3.879, 3.879, 6.211], [5.804, 3.909, 7.626], [5.789, 5.801, 9.073], [3.907, 5.789, 10.46]]}}, "second_layer": {"material": "Si0.9375Sn0.0625", "cell": "one special quasirandom structure of 32 atoms", "unstrained_a_by_Vegards_law_A": 5.5, "mean_strain_in_plane_percent": -0.25, "strain_along_growth_axis_percent": 0.14, "mean_tensile_stress_in_plane_GPa": -0.4, "mean_bond_lengths_A": {"Si–Si": 2.36, "Si–Sn": 2.522}, "band_gap_eV": {"HSE06": 1.01, "HSE06 with spin–orbit coupling": 0.967}, "HSE06_valleys_above_conduction_edge_eV": {"Δ": [0.0, 0.0, 0.0], "X": [0.14, 0.1, 0.09], "L": [0.94, 0.95, 0.95, 0.94], "Γ": [1.99]}, "splitting_of_top_two_valence_bands_from_its_parents_under_this_strain_eV": 0.021, "small_cells_own_highest_level_above_the_valence_edge_eV": 0.034, "structure_before_relaxing": {"cell_A": [[7.758, 0.0, 0.0], [0.0, 7.758, 0.0], [0.0, 0.0, 11.026]], "symbols": ["Si", "Si", "Si", "Si", "Si", "Si", "Si", "Si", "Si", "Si", "Si", "Si", "Si", "Si", "Si", "Si", "Si", "Si", "Si", "Si", "Si", "Sn", "Si", "Si", "Si", "Si", "Si", "Si", "Si", "Si", "Si", "Sn"], "positions_A": [[0.0, 0.0, 0.689], [1.94, 0.0, 2.067], [1.94, 1.94, 3.446], [0.0, 1.94, 4.824], [0.0, 0.0, 6.202], [1.94, 0.0, 7.581], [1.94, 1.94, 8.959], [0.0, 1.94, 10.337], [0.0, 3.879, 0.689], [1.94, 3.879, 2.067], [1.94, 5.819, 3.446], [0.0, 5.819, 4.824], [0.0, 3.879, 6.202], [1.94, 3.879, 7.581], [1.94, 5.819, 8.959], [0.0, 5.819, 10.337], [3.879, 0.0, 0.689], [5.819, 0.0, 2.067], [5.819, 1.94, 3.446], [3.879, 1.94, 4.824], [3.879, 0.0, 6.202], [5.819, 0.0, 7.581], [5.819, 1.94, 8.959], [3.879, 1.94, 10.337], [3.879, 3.879, 0.689], [5.819, 3.879, 2.067], [5.819, 5.819, 3.446], [3.879, 5.819, 4.824], [3.879, 3.879, 6.202], [5.819, 3.879, 7.581], [5.819, 5.819, 8.959], [3.879, 5.819, 10.337]]}, "structure_after_relaxing": {"cell_A": [[7.758, 0.0, 0.0], [0.0, 7.758, 0.0], [0.0, 0.0, 11.015]], "symbols": ["Si", "Si", "Si", "Si", "Si", "Si", "Si", "Si", "Si", "Si", "Si", "Si", "Si", "Si", "Si", "Si", "Si", "Si", "Si", "Si", "Si", "Sn", "Si", "Si", "Si", "Si", "Si", "Si", "Si", "Si", "Si", "Sn"], "positions_A": [[0.001, 0.003, 0.687], [1.922, 0.02, 2.091], [1.92, 1.959, 3.442], [0.017, 1.956, 4.79], [0.11, 0.015, 6.069], [1.916, 0.022, 7.536], [1.934, 1.945, 8.95], [0.018, 1.959, 10.356], [0.024, 3.877, 0.714], [1.923, 3.862, 2.095], [1.939, 5.801, 3.417], [0.017, 5.798, 4.789], [0.002, 3.855, 6.17], [1.92, 3.862, 7.544], [1.826, 5.821, 8.843], [0.029, 5.799, 10.35], [3.88, 0.116, 0.786], [5.838, 0.02, 2.092], [5.837, 1.94, 3.468], [3.859, 1.957, 4.793], [3.763, -0.001, 6.098], [5.833, 0.02, 7.55], [5.817, 2.053, 9.057], [3.857, 1.963, 10.364], [3.864, 3.77, 0.816], [5.84, 3.862, 2.096], [5.817, 5.82, 3.442], [3.86, 5.8, 4.792], [3.877, 3.878, 6.198], [5.839, 3.85, 7.55], [5.942, 5.695, 8.95], [3.859, 5.805, 10.35]]}}, "superlattice_before_relaxing": {"cell_A": [[7.758, 0.0, 0.0], [0.0, 7.758, 0.0], [0.0, 0.0, 33.226]], "symbols": ["Ge", "Si", "Ge", "Ge", "Ge", "Ge", "Si", "Ge", "Si", "Si", "Si", "Ge", "Si", "Ge", "Ge", "Ge", "Ge", "Si", "Si", "Si", "Ge", "Ge", "Ge", "Si", "Si", "Si", "Ge", "Si", "Si", "Ge", "Si", "Si", "Ge", "Si", "Ge", "Ge", "Si", "Si", "Si", "Ge", "Ge", "Si", "Si", "Si", "Si", "Si", "Ge", "Si", "Si", "Si", "Si", "Si", "Si", "Si", "Si", "Si", "Si", "Si", "Si", "Si", "Si", "Si", "Si", "Si", "Si", "Si", "Si", "Si", "Si", "Sn", "Si", "Si", "Si", "Si", "Si", "Si", "Si", "Si", "Si", "Sn", "Si", "Si", "Si", "Si", "Si", "Si", "Si", "Si", "Si", "Si", "Si", "Si", "Si", "Si", "Si", "Si"], "positions_A": [[0.0, 0.0, 0.753], [1.957, 7.731, 2.114], [1.97, 1.954, 3.453], [7.728, 1.97, 4.85], [0.0, 0.0, 6.267], [1.957, 0.031, 7.685], [1.97, 1.958, 9.073], [0.031, 1.97, 10.462], [0.0, 3.879, 0.748], [1.954, 3.907, 2.062], [1.97, 5.803, 3.454], [0.03, 5.788, 4.85], [7.758, 3.879, 6.264], [1.954, 3.849, 7.626], [1.969, 5.802, 9.074], [7.727, 5.788, 10.462], [3.879, 0.0, 0.694], [5.802, 0.028, 2.114], [5.788, 1.955, 3.454], [3.906, 1.969, 4.85], [3.879, 0.0, 6.208], [5.801, 7.728, 7.685], [5.789, 1.956, 9.074], [3.851, 1.969, 10.46], [3.879, 3.879, 0.695], [5.804, 3.852, 2.062], [5.789, 5.804, 3.453], [3.852, 5.789, 4.85], [3.879, 3.879, 6.211], [5.804, 3.909, 7.626], [5.789, 5.801, 9.073], [3.907, 5.789, 10.46], [0.0, 0.0, 11.888], [1.957, 7.731, 13.25], [1.97, 1.954, 14.589], [7.728, 1.97, 15.986], [0.0, 3.879, 11.884], [1.954, 3.907, 13.197], [1.97, 5.803, 14.589], [0.03, 5.788, 15.986], [3.879, 0.0, 11.829], [5.802, 0.028, 13.25], [5.788, 1.955, 14.589], [3.906, 1.969, 15.985], [3.879, 3.879, 11.83], [5.804, 3.852, 13.197], [5.789, 5.804, 14.589], [3.852, 5.789, 15.985], [0.001, 0.003, 17.39], [1.922, 0.02, 18.794], [1.92, 1.959, 20.146], [0.017, 1.956, 21.493], [0.11, 0.015, 22.772], [1.916, 0.022, 24.24], [1.934, 1.945, 25.653], [0.018, 1.959, 27.059], [0.024, 3.877, 17.418], [1.923, 3.862, 18.798], [1.939, 5.801, 20.12], [0.017, 5.798, 21.492], [0.002, 3.855, 22.873], [1.92, 3.862, 24.247], [1.826, 5.821, 25.546], [0.029, 5.799, 27.053], [3.88, 0.116, 17.49], [5.838, 0.02, 18.795], [5.837, 1.94, 20.171], [3.859, 1.957, 21.497], [3.763, 7.757, 22.801], [5.833, 0.02, 24.253], [5.817, 2.053, 25.76], [3.857, 1.963, 27.067], [3.864, 3.77, 17.519], [5.84, 3.862, 18.799], [5.817, 5.82, 20.145], [3.86, 5.8, 21.496], [3.877, 3.878, 22.901], [5.839, 3.85, 24.253], [5.942, 5.695, 25.653], [3.859, 5.805, 27.053], [0.001, 0.003, 28.406], [1.922, 0.02, 29.81], [1.92, 1.959, 31.161], [0.017, 1.956, 32.509], [0.024, 3.877, 28.433], [1.923, 3.862, 29.813], [1.939, 5.801, 31.135], [0.017, 5.798, 32.508], [3.88, 0.116, 28.505], [5.838, 0.02, 29.811], [5.837, 1.94, 31.186], [3.859, 1.957, 32.512], [3.864, 3.77, 28.535], [5.84, 3.862, 29.814], [5.817, 5.82, 31.161], [3.86, 5.8, 32.511]]}, "superlattice_after_relaxing": {"cell_A": [[7.758, 0.0, 0.0], [0.0, 7.758, 0.0], [0.0, 0.0, 33.226]], "symbols": ["Ge", "Si", "Ge", "Ge", "Ge", "Ge", "Si", "Ge", "Si", "Si", "Si", "Ge", "Si", "Ge", "Ge", "Ge", "Ge", "Si", "Si", "Si", "Ge", "Ge", "Ge", "Si", "Si", "Si", "Ge", "Si", "Si", "Ge", "Si", "Si", "Ge", "Si", "Ge", "Ge", "Si", "Si", "Si", "Ge", "Ge", "Si", "Si", "Si", "Si", "Si", "Ge", "Si", "Si", "Si", "Si", "Si", "Si", "Si", "Si", "Si", "Si", "Si", "Si", "Si", "Si", "Si", "Si", "Si", "Si", "Si", "Si", "Si", "Si", "Sn", "Si", "Si", "Si", "Si", "Si", "Si", "Si", "Si", "Si", "Sn", "Si", "Si", "Si", "Si", "Si", "Si", "Si", "Si", "Si", "Si", "Si", "Si", "Si", "Si", "Si", "Si"], "positions_A": [[-0.005, -0.012, 0.716], [1.954, 7.732, 2.087], [1.966, 1.958, 3.428], [7.726, 1.973, 4.835], [0.0, 0.001, 6.262], [1.958, 0.033, 7.69], [1.97, 1.961, 9.087], [0.033, 1.974, 10.485], [-0.001, 3.894, 0.689], [1.953, 3.908, 2.023], [1.972, 5.802, 3.428], [0.035, 5.787, 4.839], [7.759, 3.879, 6.259], [1.955, 3.847, 7.628], [1.97, 5.8, 9.085], [7.728, 5.784, 10.485], [3.886, -0.0, 0.674], [5.806, 0.017, 2.097], [5.792, 1.96, 3.422], [3.908, 1.972, 4.827], [3.879, 0.003, 6.201], [5.801, 7.727, 7.69], [5.789, 1.958, 9.088], [3.85, 1.973, 10.483], [3.882, 3.882, 0.651], [5.807, 3.865, 2.026], [5.789, 5.801, 3.444], [3.849, 5.788, 4.837], [3.879, 3.877, 6.203], [5.804, 3.909, 7.628], [5.788, 5.798, 9.087], [3.906, 5.785, 10.483], [0.002, 0.0, 11.911], [1.957, 7.728, 13.28], [1.971, 1.944, 14.635], [7.728, 1.938, 16.041], [0.001, 3.878, 11.922], [1.954, 3.908, 13.248], [1.968, 5.812, 14.641], [0.017, 5.819, 16.037], [3.877, 0.0, 11.851], [5.801, 0.031, 13.27], [5.787, 1.941, 14.635], [3.906, 1.939, 16.044], [3.878, 3.879, 11.868], [5.803, 3.848, 13.244], [5.787, 5.817, 14.619], [3.862, 5.818, 16.035], [-0.003, -0.003, 17.444], [1.952, -0.002, 18.774], [1.957, 1.969, 20.088], [0.02, 1.961, 21.422], [0.112, 0.029, 22.738], [1.909, 0.027, 24.226], [1.934, 1.944, 25.649], [0.023, 1.961, 27.06], [-0.014, 3.88, 17.431], [1.952, 3.878, 18.723], [1.945, 5.786, 20.103], [0.022, 5.793, 21.481], [0.003, 3.842, 22.848], [1.915, 3.856, 24.238], [1.823, 5.822, 25.534], [0.034, 5.797, 27.052], [3.881, -0.006, 17.397], [5.805, -0.011, 18.781], [5.8, 1.939, 20.126], [3.857, 1.96, 21.491], [3.759, 7.758, 22.795], [5.838, 0.024, 24.242], [5.817, 2.055, 25.763], [3.852, 1.967, 27.071], [3.892, 3.884, 17.384], [5.805, 3.889, 18.781], [5.81, 5.817, 20.158], [3.853, 5.794, 21.498], [3.876, 3.875, 22.901], [5.844, 3.845, 24.246], [5.946, 5.693, 25.649], [3.855, 5.803, 27.055], [0.004, 0.004, 28.403], [1.917, 0.023, 29.818], [1.907, 1.934, 31.211], [0.001, 1.957, 32.581], [0.037, 3.877, 28.44], [1.916, 3.86, 29.865], [1.937, 5.827, 31.172], [-0.009, 5.804, 32.522], [3.88, 0.12, 28.512], [5.846, 0.027, 29.812], [5.855, 1.947, 31.196], [3.881, 1.958, 32.511], [3.85, 3.768, 28.553], [5.847, 3.857, 29.805], [5.824, 5.816, 31.141], [3.89, 5.803, 32.504]]}, "run_times": ["r²SCAN+rVV10 relaxation of a strained layer in VASP, 2 runs (32 atoms): 1,002 to 1,188 s each on 16 vCPUs (AMD EPYC, Intel Xeon).", "r²SCAN and HSE06 levels of a strained layer in VASP, 2 runs (32 atoms): 395 to 1,405 s each on 16 vCPUs (AMD EPYC, Intel Xeon).", "r²SCAN levels of a strained layer, without and with spin–orbit coupling, in VASP, 2 runs (32 atoms): 299 to 678 s each on 16 vCPUs (AMD EPYC).", "r²SCAN relaxation of the superlattice in VASP (96 atoms): 764 s on 60 vCPUs (AMD EPYC)."]}